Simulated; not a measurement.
{"reaction": "Hf(NiPr2)4 → Hf(NiPr2)3 + NiPr2", "what": "Loss of NiPr2 from tetrakis(diisopropylamido)hafnium as a radical, in the gas", "ligands": {"NiPr2": "diisopropylamido"}, "about": "Each species is calculated as one uncharged molecule in vacuum, in its lowest form found, whatever its form in a real solid, liquid or vapour. Molecules are chosen to fill series, and some have never been made.", "series": ["Loss of NiPr2 from M(NiPr2)4 as a radical, in the gas", "Loss of X from HfX4 as a radical, in the gas", "Loss of NiPr2 from Hf(NiPr2)Z3 as a radical, in the gas"], "method": {"program": "The DFT code, in Gaussian basis sets, with all electrons and scalar relativity (X2C).", "structures": "Shapes, conformers and spins were searched with the learned potential OrbMol-v2. The lowest few of each spin were then relaxed in PBE0-D3(BJ), which also gave the harmonic vibrations. That used x2c-TZVPPall on C and H, and the energies' basis on other atoms.", "energies": "Single points on those structures, each with a search for lower electronic states, in x2c-TZVPPall (quadruple zeta from K on) with added diffuse functions, and with no counterpoise correction. Open shells are unrestricted, and so is a singlet where that lowers it. Each species has the spin that is lowest in ωB97M-V, which is the main method. ωB97M(2) is a double hybrid. Its second-order term can fail badly for a partly filled d shell, above all in the first row.", "thermal_terms": "An ideal gas at 1 bar, of rigid rotors with PBE0-D3(BJ)'s unscaled harmonic vibrations. The entropy of modes under about 100 cm⁻¹ is damped by Grimme's formula. Only one conformer counts, so entropies and free energies of floppy molecules are rough. All the methods share these terms, and the spin–orbit shift.", "charges_and_bond_orders": "Intrinsic charges and spin populations come from the DFT code's own form of intrinsic atomic orbitals, and bond orders are Wiberg–Mayer indices in similar orbitals.", "spin_orbit_coupling": "Its shift is that of self-consistent two-component PBE0, in a triple-zeta basis with spin–orbit core potentials on heavy atoms. A light degenerate radical has its first-order lowering instead, and a free F, Cl or Br atom has its hydride's shift plus that lowering (an atom's from the DFT code's built-in PBE atom)."}, "check_against_measurements": "This reaction counts as unchecked, as the check had too few cases like it. On 30 measured transition metals' bond enthalpies (nearly all to F, Cl or methyl, and none of them to Zr or Hf), ωB97M-V is off by a mean of 18 kJ/mol (4.8%), and passes the marks that were set beforehand.", "check_of_the_search": "Of 139 random reactions that were searched again, with 2.5 times the effort and other random starts, 0 of 263 species and 2 of 32 saddles came out over 4 kJ/mol lower. The largest fall in a barrier was 41 kJ/mol (13%). The reaction enthalpies moved by a mean of 0.1 kJ/mol (0.04%). That leaves out 1 whose repeat hadn't ended.", "doubts": ["Some of these results are doubtful; see the notes after them."], "products_less_reactants": {"enthalpy_at_298_K_kJ_per_mol": {"ωB97M-V": 370.2, "PBE0-D3(BJ)": 342.4, "r²SCAN-D4": 323.0, "ωB97M(2)": 370.1}, "agreement": "The 4 values agree on its sign. They span 47 kJ/mol, or 13% of ωB97M-V's.", "its_parts_kJ_per_mol": {"ωB97M-V electronic energy": 386.0, "spin–orbit shift": -0.4, "PBE0-D3(BJ) zero-point energy": -18.3, "heating to 298 K": 2.9}, "PBE0-D3(BJ)_entropy_at_298_K_J_per_mol_K": 244, "ωB97M-V_Gibbs_energy_at_1_bar_kJ_per_mol": {"298 K": 298, "500 K": 250, "700 K": 203}, "D3(BJ)_dispersion's_part_of_PBE0's_value_kJ_per_mol": 63.1}, "the_broken_bond_in_PBE0-D3(BJ)": {"ligand": "NiPr2", "distances_Å": {"Hf–N": 2.074}, "bond_order": 0.92, "relaxed_force_constant_N_per_m": 265, "ligand's_intrinsic_charge_e": -0.35, "ligand's_Bader_charge_e": -0.62, "electronic_energy_to_part_the_unrelaxed_fragments_kJ_per_mol": 417, "their_relaxation_afterwards_kJ_per_mol": {"the rest": -31, "the ligand": -29}}, "ceilings_on_the_rate": {"method": "A rough ceiling, as no path was searched: the equilibrium constant, times the rate at which the two products would rejoin if every collision of hard spheres 5 Å across did so, and at most kT/h. A barrier to rejoining, a change of spin or the need to line up makes the real rate lower, perhaps by powers of ten. It's the forward rate alone, in the high-pressure limit, so a small molecule at a reactor's pressure can be far slower, and a surface far faster. The rates aren't checked against measurements, and an error of 10 kJ/mol changes one 8-fold at 300 °C. The methods share their entropies, whose error can be tenfold too, and isn't in the spread.", "200 °C": {"log10_of_the_rate_per_s": {"ωB97M-V": -18.6, "PBE0-D3(BJ)": -15.6, "r²SCAN-D4": -13.4, "ωB97M(2)": -18.6}, "spread_across_methods_in_powers_of_ten": 5.2, "in_ωB97M-V": {"set_by": "the products' parting", "ΔH_kJ_per_mol": 369, "log10_of_the_prefactor_of_exp(−ΔH/RT)_per_s": 22.1}}, "300 °C": {"log10_of_the_rate_per_s": {"ωB97M-V": -11.6, "PBE0-D3(BJ)": -9.1, "r²SCAN-D4": -7.3, "ωB97M(2)": -11.6}, "spread_across_methods_in_powers_of_ten": 4.3, "in_ωB97M-V": {"set_by": "the products' parting", "ΔH_kJ_per_mol": 367, "log10_of_the_prefactor_of_exp(−ΔH/RT)_per_s": 21.9}}, "400 °C": {"log10_of_the_rate_per_s": {"ωB97M-V": -6.7, "PBE0-D3(BJ)": -4.5, "r²SCAN-D4": -3.0, "ωB97M(2)": -6.7}, "spread_across_methods_in_powers_of_ten": 3.7, "in_ωB97M-V": {"set_by": "the products' parting", "ΔH_kJ_per_mol": 366, "log10_of_the_prefactor_of_exp(−ΔH/RT)_per_s": 21.7}}}, "species": [{"species": "Hf(NiPr2)4", "name": "tetrakis(diisopropylamido)hafnium", "formula": "C24H56HfN4", "spin": "singlet", "starts_relaxed": {"by the learned potential": 104, "by DFT, until clearly higher": 2}, "in_PBE0-D3(BJ)": {"bonds_to_the_centre": [{"ligand": "NiPr2", "count": 2, "distances_Å": {"Hf–N": 2.059}, "bond_order": 0.93, "relaxed_force_constant_N_per_m": 265, "ligand's_intrinsic_charge_e": -0.33}, {"ligand": "NiPr2", "count": 2, "distances_Å": {"Hf–N": 2.071}, "bond_order": 0.92, "relaxed_force_constant_N_per_m": 256, "ligand's_intrinsic_charge_e": -0.34}], "angles_degrees": {"N–Hf–N": [106, 107, 108, 110, 111, 114]}, "centre's_charge_e": {"intrinsic": 1.34, "Bader": 2.46}, "dipole_moment_D": 0.41, "highest_filled_level_eV": -5.46, "orbital_gap_eV": 5.24, "zero_point_energy_kJ_per_mol": 2049.7, "entropy_at_298_K_J_per_mol_K": 951, "strongest_harmonic_infrared_bands_[cm⁻¹,km/mol]": [[1209, 177], [1217, 210], [3049, 194], [3055, 241], [3122, 216]], "atoms_Å": "Hf 0.000 0.000 0.000; C -1.637 1.658 3.333; C -1.612 1.508 1.813; C -2.750 2.331 1.214; N -1.556 0.122 1.344; C -2.672 -0.714 1.771; C -2.345 -1.593 2.977; C -3.198 -1.568 0.628; H -1.530 2.708 3.613; H -0.842 1.094 3.816; H -2.592 1.309 3.734; H -0.680 1.989 1.467; H -3.724 1.911 1.473; H -2.723 3.353 1.598; H -2.670 2.371 0.130; H -3.493 -0.054 2.077; H -1.637 -2.377 2.707; H -3.250 -2.080 3.351; H -1.910 -1.012 3.789; H -3.979 -2.248 0.976; H -2.394 -2.170 0.200; H -3.615 -0.948 -0.166; C -0.077 3.327 -1.312; C -0.324 2.237 -2.345; C 0.859 2.128 -3.305; N -0.658 0.970 -1.708; C -1.764 0.246 -2.344; C -1.551 -0.051 -3.829; C -3.125 0.915 -2.168; H 0.708 3.024 -0.618; H 0.232 4.260 -1.790; H -0.979 3.523 -0.731; H -1.186 2.560 -2.942; H 0.674 1.386 -4.080; H 1.054 3.087 -3.793; H 1.763 1.834 -2.772; H -1.831 -0.729 -1.838; H -2.338 -0.714 -4.193; H -0.591 -0.527 -4.022; H -1.597 0.867 -4.418; H -3.385 1.002 -1.116; H -3.904 0.332 -2.665; H -3.135 1.915 -2.608; C 1.883 2.915 2.060; C 2.292 1.455 1.884; C 1.952 0.640 3.124; N 1.762 0.850 0.664; C 2.783 0.631 -0.370; C 3.798 -0.449 -0.005; C 3.515 1.904 -0.790; H 2.404 3.356 2.914; H 2.127 3.500 1.174; H 0.812 3.013 2.245; H 3.385 1.457 1.811; H 0.885 0.417 3.159; H 2.217 1.181 4.034; H 2.484 -0.311 3.126; H 2.252 0.270 -1.268; H 3.307 -1.409 0.145; H 4.335 -0.190 0.910; H 4.540 -0.567 -0.798; H 4.164 2.265 0.011; H 4.149 1.709 -1.658; H 2.821 2.703 -1.048; C 1.909 -2.701 -2.395; C 0.519 -2.240 -1.962; C -0.538 -3.177 -2.551; N 0.396 -1.966 -0.526; C 0.793 -3.045 0.372; C 1.151 -2.487 1.740; C -0.249 -4.151 0.545; H 2.684 -2.034 -2.016; H 1.970 -2.710 -3.486; H 2.132 -3.714 -2.054; H 0.371 -1.271 -2.446; H -0.309 -4.225 -2.353; H -0.578 -3.057 -3.636; H -1.528 -2.962 -2.147; H 1.702 -3.518 -0.021; H 0.322 -1.911 2.161; H 1.371 -3.292 2.443; H 2.017 -1.832 1.686; H -1.161 -3.756 0.994; H -0.519 -4.623 -0.396; H 0.142 -4.928 1.207"}}, {"species": "Hf(NiPr2)3", "name": "tris(diisopropylamido)hafnium", "formula": "C18H42HfN3", "spin": "doublet", "⟨S²⟩_in_ωB97M-V": 0.752, "starts_relaxed": {"by the learned potential": 92, "by DFT, until clearly higher": 2}, "in_PBE0-D3(BJ)": {"bonds_to_the_centre": [{"ligand": "NiPr2", "count": 2, "distances_Å": {"Hf–N": 2.064}, "bond_order": 0.94, "relaxed_force_constant_N_per_m": 260, "ligand's_intrinsic_charge_e": -0.35}, {"ligand": "NiPr2", "count": 1, "distances_Å": {"Hf–N": 2.031}, "bond_order": 1.01, "relaxed_force_constant_N_per_m": 299, "ligand's_intrinsic_charge_e": -0.3}], "angles_degrees": {"N–Hf–N": [114, 117, 118]}, "centre's_charge_e": {"intrinsic": 0.99, "Bader": 1.93}, "centre's_intrinsic_spin_population": 0.97, "dipole_moment_D": 0.46, "highest_filled_level_eV": -3.59, "orbital_gap_eV": 3.14, "zero_point_energy_kJ_per_mol": 1528.8, "entropy_at_298_K_J_per_mol_K": 804, "strongest_harmonic_infrared_bands_[cm⁻¹,km/mol]": [[1209, 155], [1222, 189], [3114, 187], [3120, 236], [3129, 178]], "atoms_Å": "Hf 0.000 0.000 0.000; C -2.782 0.628 1.160; C -2.663 1.483 -0.092; C -2.685 2.958 0.302; N -1.488 1.123 -0.885; C -1.608 1.591 -2.261; C -0.260 2.001 -2.830; C -2.302 0.563 -3.150; H -3.665 0.910 1.738; H -2.852 -0.435 0.915; H -1.919 0.782 1.821; H -3.559 1.286 -0.701; H -3.649 3.230 0.739; H -1.908 3.163 1.043; H -2.512 3.610 -0.556; H -2.238 2.491 -2.264; H -0.351 2.296 -3.878; H 0.158 2.839 -2.270; H 0.455 1.177 -2.771; H -3.253 0.253 -2.714; H -1.681 -0.327 -3.264; H -2.501 0.969 -4.145; C 3.288 0.360 -2.011; C 2.787 -0.924 -1.363; C 3.475 -1.153 -0.024; N 1.337 -0.917 -1.223; C 0.604 -1.871 -2.054; C 0.844 -3.320 -1.639; C 0.833 -1.696 -3.552; H 3.040 1.219 -1.382; H 4.373 0.338 -2.143; H 2.825 0.514 -2.986; H 3.072 -1.755 -2.019; H 4.562 -1.127 -0.132; H 3.196 -2.121 0.394; H 3.182 -0.377 0.687; H -0.473 -1.679 -1.867; H 1.896 -3.591 -1.759; H 0.253 -4.007 -2.249; H 0.572 -3.464 -0.592; H 1.867 -1.929 -3.817; H 0.190 -2.371 -4.120; H 0.625 -0.675 -3.872; C 1.159 2.988 0.701; C 1.245 2.158 1.970; C 2.655 2.282 2.541; N 0.850 0.777 1.718; C 1.045 -0.119 2.851; C 0.645 -1.538 2.475; C 0.287 0.309 4.103; H 1.365 4.038 0.922; H 0.173 2.925 0.239; H 1.896 2.648 -0.032; H 0.555 2.612 2.699; H 3.378 1.816 1.866; H 2.921 3.336 2.647; H 2.758 1.819 3.522; H 2.114 -0.156 3.106; H 1.172 -1.884 1.579; H 0.895 -2.235 3.277; H -0.434 -1.621 2.298; H 0.591 1.297 4.449; H -0.789 0.336 3.907; H 0.467 -0.397 4.917"}}, {"species": "NiPr2", "name": "diisopropylaminyl radical", "formula": "C6H14N", "smiles": "CC(C)[N]C(C)C", "spin": "doublet", "⟨S²⟩_in_ωB97M-V": 0.754}], "notes_on_the_results": {"doubts": ["Without the double hybrid the functionals' values of the reaction energy still span 47 kJ/mol, and no CCSD(T) decides between them."]}, "run_times": ["search over shapes, conformers and spins, with the learned potential OrbMol-v2, 3 runs (21 to 85 atoms): 61 to 4,175 s each on 4 vCPUs (AMD EPYC).", "PBE0-D3(BJ) relaxations and vibrations, in the DFT code (85 atoms): 132 s on one H200.", "single points in four functionals, with PBE0's charges and bond orders, in the DFT code (85 atoms): 69 s on one H200.", "PBE0-D3(BJ) relaxations and vibrations, in the DFT code (64 atoms): 5,255 s on 32 vCPUs (Intel Xeon).", "single points in four functionals, with PBE0's charges and bond orders, in the DFT code (64 atoms): 1,188 s on 32 vCPUs (AMD EPYC).", "PBE0-D3(BJ) relaxations and vibrations, in the DFT code (21 atoms): 71 s on 8 vCPUs (AMD EPYC).", "single points in four functionals, with PBE0's charges and bond orders, in the DFT code (21 atoms): 65 s on 8 vCPUs (AMD EPYC).", "PBE0 single points without and with spin–orbit coupling, in the DFT code, 2 runs (64 to 85 atoms): 128 to 518 s each on 32 vCPUs (AMD EPYC, Intel Xeon).", "PBE0 single points without and with spin–orbit coupling, in the DFT code (21 atoms): 93 s on 8 vCPUs (AMD EPYC).", "PBE0-D3(BJ) single points of the two unrelaxed fragments, in the DFT code (64 atoms): 70 s on 32 vCPUs (Intel Xeon)."]}